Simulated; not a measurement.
{"formula": "Sc2HfNi", "space_group": "Cmcm", "property": "electric field gradients and quadrupole couplings", "method": {"name": "r²SCAN", "program": "our DFT code", "known_error": "In our tests on 74 crystals, 83 quadrupole couplings of various elements lay typically 10% from the measured ones, and within 25% four times in five, though small ones can be far off."}, "notes": ["The gradients are for atoms at rest. Vzz is the tensor's principal value of largest size. A coupling is the size of eQVzz/h, for the isotope's tabulated quadrupole moment Q (Stone, IAEA, INDC(NDS)-0833, 2021).", "Spin–orbit coupling is left out, which can move the gradients at and beside Hf. In our tests it moved some heavy elements' by next to nothing, and Bi's in Bi₂Se₃ by over half.", "The gradient at Ni is less sure than the known error says. In our repeats of gradients over 0.3 × 10²¹ V/m² that passed our other checks, our DFT code's and VASP's sizes differed by over a quarter at 17 of 48 sites of Ni and 12 of 44 of Ir, against 4% of all others."], "caution": "Some of these results are doubtful; see the notes after them.", "values": {"sites": {"Sc": {"Vzz_1e21_V_per_m2": -2.31, "asymmetry": 0.62, "Vzz_axis": "at 45° to its shortest bond (to Ni)", "isotope": "45Sc", "quadrupole_coupling_size_MHz": 12.3, "highest_NQR_line_MHz": 2.53}, "Hf": {"Vzz_1e21_V_per_m2": 14.7, "asymmetry": 0.9, "isotope": "177Hf", "quadrupole_coupling_size_MHz": 1198, "highest_NQR_line_MHz": 235}, "Ni": {"Vzz_1e21_V_per_m2": 6.45, "asymmetry": 0.35, "isotope": "61Ni", "quadrupole_coupling_size_MHz": 25.3, "highest_NQR_line_MHz": 12.9}}}, "structure": {"cell": {"a": 3.255, "b": 11.141, "c": 8.817}, "sites": [["Sc", "8f", 0, 0.133, 0.0676], ["Hf", "4c", 0, 0.429, 0.25], ["Ni", "4c", 0, 0.7491, 0.25]], "relaxed_in": "r²SCAN", "starting_structure": "a calculated one from the Alexandria database"}, "ground_state": {"method": "r²SCAN", "program": "our DFT code", "energy_above_hull_meV_per_atom": 63, "magnetic_order": "none"}, "notes_on_the_results": {"notes": ["At Hf and Ni, a coarser mesh of k-points may change the gradient by up to a quarter, or by 0.04 × 10²¹ V/m² where it is small.", "Where the asymmetry is near 1, Vzz's sign and axis say little."]}, "run_times": {"this_property": ["Our DFT code, r²SCAN single point with electric field gradients, 2 runs (8 atoms): 22 s (1,176 k-points) and 41 s (2,880 k-points) on 16 vCPUs (Intel Xeon)."]}}